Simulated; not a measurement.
{"formula": "PrSiAs3", "space_group": "Pna2_1", "property": "relaxed structure and formation energy", "method": {"name": "r²SCAN", "program": "our DFT code", "known_error": "On compounds of trivalent lanthanides with 4f in the core in our tests, it missed measured volumes by 1.5% and five formation enthalpies by 0.1 eV per atom on average. Its competing phases and elements may have used any of our builds. Put on one zero, their energies agreed within 0.13 meV per atom in nine of ten, but about one magnetic run in fifty ended in another state."}, "notes": ["A learned potential took the relaxation's first steps, and DFT finished it. No distortion of lower symmetry was looked for, except any that an order of spins or orbitals brings, so the crystal may be unstable against one.", "The hull is built from a list of measured and predicted phases of these elements, in the same method. Most of those were relaxed by a learned potential and then loosely by DFT, which in a few left the potential's cell as it was.", "The states at the Fermi level are averaged over about 0.1 eV.", "A label such as Pr1 counts that element's sites, in the structure's order.", "Pr is calculated as trivalent, with its 4f electrons held in the core, so their moment and levels are left out. Its PAW file is pslibrary's, regenerated with an added f projector that was set by agreement with VASP.", "Holding 4f in the core leaves false steps in formation energy from one lanthanide to the next. The energy above the hull mostly cancels these steps. A frozen 4f shell overstates the lanthanides' contraction."], "structure": {"cell": {"a": 6.038, "b": 26.496, "c": 5.933}, "sites": [["Pr", "4a", 0.0176, 0.0907, 0.0005], ["Pr", "4a", 0.0171, 0.4042, 0.5], ["Si", "4a", 0.0671, 0.7939, 0.0796], ["Si", "4a", 0.1068, 0.2918, 0.0785], ["As", "4a", 0.0213, 0.7895, 0.4733], ["As", "4a", 0.0116, 0.3743, 0.9973], ["As", "4a", 0.0209, 0.1234, 0.4971], ["As", "4a", 0.0622, 0.2866, 0.4724], ["As", "4a", 0.2062, 0.5017, 0.2161], ["As", "4a", 0.2078, 0.5016, 0.7898]], "relaxed_in": "r²SCAN", "before_relaxation": {"source": "a calculated one from the Materials Project", "space_group": "Pna2_1", "cell": {"a": 6.023, "b": 26.683, "c": 5.953}, "sites": [["Pr", "4a", 0.0206, 0.0904, 0], ["Pr", "4a", 0.022, 0.4051, 0.4994], ["Si", "4a", 0.056, 0.7945, 0.0779], ["Si", "4a", 0.1149, 0.2919, 0.0772], ["As", "4a", 0.0075, 0.7907, 0.4746], ["As", "4a", 0.0156, 0.3749, 0.9964], ["As", "4a", 0.0267, 0.1219, 0.4965], ["As", "4a", 0.0677, 0.2874, 0.4741], ["As", "4a", 0.2092, 0.5018, 0.2235], ["As", "4a", 0.2129, 0.5015, 0.7881]]}}, "values": {"formation_energy_eV_per_atom": -0.746, "energy_above_hull_meV_per_atom": 30, "band_gap_eV": 0.0, "states_at_fermi_level_per_eV_per_atom": 0.07, "unenhanced_sommerfeld_coefficient_mJ_per_K2_per_mol_of_atoms": 0.17, "density_g_per_cm3": 5.51, "volume_Å3_per_atom": 23.73, "magnetic_order_without_4f_moments": "none", "dimensions_of_bonding": 3, "is_polar": true, "nearest_neighbours_Å": {"Si–As": 2.31, "As–As": 2.53, "Pr–As": 3.06}, "neighbours": {"Pr1": "9 As at 3.07 to 3.36 Å", "Pr2": "9 As at 3.06 to 3.31 Å", "Si1 and Si2": "4 As at 2.31 to 2.37 Å [SiAs₄, with angles of 100 to 136°]", "As1 and As4": "3 Si at 2.33 to 2.37 Å and 1 Pr at 3.13 to 3.18 Å", "As2 and As3": "1 Si at 2.31 Å and 4 Pr at 3.06 to 3.19 Å", "As5 and As6": "2 As at 2.53 to 2.54 Å (100° apart) and 4 Pr at 3.10 to 3.36 Å"}, "shortest_distances_of_other_pairs_Å": {"Si–Si": 3.56, "Pr–Si": 3.88}, "lowest_mixture_of_other_formulas": [{"formula": "SiAs2", "space_group": "Pbam", "share_of_atoms": 0.6, "formation_energy_eV_per_atom": -0.113, "structure_is_from": "the Materials Project"}, {"formula": "PrAs", "space_group": "Fm-3m", "share_of_atoms": 0.4, "formation_energy_eV_per_atom": -1.77, "structure_is_from": "the Materials Project"}], "energy_above_that_mixture_meV_per_atom": 30}, "notes_on_the_results": {"notes": ["Through its 9 As, each Pr shares faces with 4 Pr, edges with 4 Pr and 2 Si, and corners with 4 Pr and 3 Si. Through its 4 As, each Si shares edges with 2 Pr, and corners with 3 Pr and 6 Si (Si–As–Si 99 to 111°).", "The formation energy is relative to double hcp Pr, diamond Si and black As (not its usual form).", "Learned potentials relaxed some other structures of this formula and put them higher, and DFT didn't calculate them, so one may still be lower. The nearest is in space group Pbca, and is estimated to lie about 15 meV per atom higher.", "The relaxed crystal is itself among the listed phases, one from the Materials Project, and the Materials Project or the COD lists a sample in its space group.", "No moments survive from a start with parallel spins."]}, "run_times": {"relaxation_and_ground_state": ["The learned potential PET-OMat, first guess at the structure, which DFT may not use (40 atoms): 9 s on 4 vCPUs (Intel Xeon).", "Our DFT code, r²SCAN single point, 4 runs (40 atoms): from 31 s (18 k-points, spin-polarised) to 2.0 min (98 k-points) on 16 vCPUs (Intel Xeon), summing to 4.6 min.", "Our DFT code, r²SCAN relaxation (40 atoms, 50 k-points, 7 steps): 3.1 min on 16 vCPUs (Intel Xeon).", "Our DFT code, r²SCAN single point with band energies (40 atoms, 50 k-points, bands at 65 k-points): 2.7 min on 16 vCPUs (Intel Xeon).", "Together these used 2.8 vCPU-hours."]}}